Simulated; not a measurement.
{"formula": "BaGeF", "space_group": "R-3m", "property": "electric field gradients and quadrupole couplings", "method": {"name": "r²SCAN", "program": "dft", "known_error": "In our tests on 74 crystals, 83 quadrupole couplings of various elements lay typically 10% from the measured ones, and within 25% four times in five, though small ones can be far off."}, "notes": ["The gradients are for atoms at rest. Vzz is the tensor's principal value of largest size. A coupling is the size of eQVzz/h, for the isotope's tabulated quadrupole moment Q (Stone, IAEA, INDC(NDS)-0833, 2021)."], "caution": "Some of these results are doubtful; see the notes after them.", "values": {"sites": {"Ba": {"Vzz_1e21_V_per_m2": -0.69, "asymmetry": 0.0, "Vzz_axis": "along c (towards a neighbouring F)", "isotope": "137Ba", "quadrupole_coupling_size_MHz": 3.93, "highest_NQR_line_MHz": 1.97}, "Ge": {"Vzz_1e21_V_per_m2": -9.04, "asymmetry": 0.0, "isotope": "73Ge", "quadrupole_coupling_size_MHz": 42.8, "highest_NQR_line_MHz": 7.14}, "F": {"Vzz_1e21_V_per_m2": -0.28, "asymmetry": 0.0}}}, "structure": {"cell": {"a": 4.278, "c": 27.215}, "sites": [["Ba", "6c", 0, 0, 0.0993], ["Ge", "6c", 0, 0, 0.351], ["F", "6c", 0, 0, 0.1977]], "relaxed_in": "r²SCAN", "starting_structure": "a calculated one from the Alexandria database"}, "ground_state": {"method": "r²SCAN", "program": "dft", "energy_above_hull_meV_per_atom": 50, "magnetic_order": "none"}, "notes_on_the_results": {"notes": ["At Ge and F, a coarser mesh of k-points may change the gradient by up to a quarter, or by 0.04 × 10²¹ V/m² where it is small.", "The remaining notes are on the crystal's structure and ground state.", "The ground state's bands, in r²SCAN, touch or overlap only slightly, and that functional can close a real gap."]}, "run_times": {"this_property": ["r²SCAN single point with electric field gradients (6 atoms, 3,200 k-points): 11 s on 16 vCPUs (AMD EPYC).", "r²SCAN single point with electric field gradients (6 atoms, 1,350 k-points): 16 s on 4 vCPUs (AMD EPYC).", "Together these used 4.0 vCPU-minutes."]}}